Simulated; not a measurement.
{"formula": "TaSbO4", "space_group": "Pnna", "property": "core-level shift in X-ray photoemission", "of": {"line": "Sb 3d", "reference": "antimony, in space group 166"}, "method": {"name": "r²SCAN without spin–orbit coupling, with a core electron taken out of one atom in a supercell of 96 atoms, and the valence electrons relaxed (ΔSCF). Our own script subtracts the reference crystal's result", "program": "VASP 6.6.1, with our DFT code and pydefect 0.10.1 for a charged supercell's images", "known_error": "In our tests on 16 lines of oxides with a gap, 11 shifts were 0.4 to 1.5 eV above the measured ones, by 1.1 on average, and the others, which were Ti's and those of the narrow-gap Bi₂O₂Se, were up to 0.8 below them."}, "notes": ["The hole leaves the supercell charged. The screening part includes a correction of +0.35 eV for its periodic images, with the electrons' permittivity of 5.1 to 5.6 that our DFT code gives in r²SCAN.", "Counted from the valence band's top, as the known error's measurements of such crystals are too, a shift tells as much of that top as of the atom's charge. Counted from the Fermi level, as most spectra are, the line would lie higher by up to that top's real distance from the conduction band. The top is r²SCAN's, whose error differs between kinds of state, so a small shift between two crystals with unlike tops may be the functional's.", "A positive shift is a higher binding energy than the reference's. The initial-state part is from the level's depth in the ground state, and the screening part is positive where the hole is screened less well than in the reference. Satellites, vibrations and surfaces are left out.", "The level's depth is from the crystal's own cell, and the screening part from two runs of the supercell with the same settings, with the hole and without. There the hole's atom is a species of its own, and the others may have softer PAW files.", "The reference was calculated at its measured structure.", "The remaining notes are on the crystal's structure and ground state.", "In a wide-gap oxide of Ti, V, Nb, Ta, Mo or W, the gap in r²SCAN is typically 0 to 15% below the measured edge of absorption, by our tests."], "structure": {"cell": {"a": 5.56, "b": 11.887, "c": 4.97}, "sites": [["Ta", "4d", 0.1236, 0.25, 0.25], ["Sb", "4c", 0.25, 0, 0.6958], ["O", "8e", 0.0808, 0.0948, 0.4165], ["O", "8e", 0.1513, 0.6991, 0.5075]], "relaxed_in": "r²SCAN", "starting_structure": "a calculated one from the Materials Project"}, "values": {"binding_energy_from_the_valence_band_top_eV": 528.63, "binding_energy_shift_eV": 0.43, "initial_state_part_eV": -1.23, "screening_part_eV": 1.66, "counted_from": "the valence band's top", "reference_counted_from": "the Fermi level"}, "ground_state": {"method": "r²SCAN", "program": "our DFT code", "energy_above_hull_meV_per_atom": 0, "magnetic_order": "none"}, "run_times": {"this_property": ["Our DFT code, r²SCAN DFPT permittivity and Born charges with their ground state (24 atoms, 24 k-points, further k-points of its own for the field's response): 19 s on 16 vCPUs (AMD EPYC).", "pydefect, image-charge correction: 1 s on 4 vCPUs (Intel Xeon).", "Its runs, timed or not, include those on its reference."]}}